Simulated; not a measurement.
{"formula": "SrMoO4", "space_group": "I4_1/a", "property": "sound speeds, the Debye temperature, and rough estimates of the thermal conductivity", "method": {"name": "Christoffel's equation for sound, starting from the crystal as relaxed in PBE", "program": "dft", "run_in": "PBE", "by_quantity": ["Debye temperature, longitudinal speed of sound, transverse speed of sound: PBE, from the elastic constants"], "in_general": "The elastic constants, from strained cells in the ground state's own method, give the speeds and the Debye temperature. Cahill's model gives the conductivity of a glass, and Slack's formula a rough one for the crystal, with no scattering calculated and the anharmonicity guessed from Poisson's ratio. In our test on 51 measured crystals, with r²SCAN's elastic constants, Slack's was typically off by a factor of 2.6, either way. The ground state's own program gives the stresses. Our own scripts fit the elastic constants to them, and apply the published formulas."}, "structure": {"origin_choice": 2, "cell": {"a": 5.464, "c": 12.19}, "sites": [["Sr", "4a", 0, 0.25, 0.125], ["Mo", "4b", 0, 0.25, 0.625], ["O", "16f", 0.1336, 0.0121, 0.7055]], "relaxed_in": "PBE", "starting_structure": "a measured one from the Crystallography Open Database"}, "values": {"longitudinal_sound_speed_of_a_polycrystal_in_km/s": 4.8, "shear_sound_speed_of_a_polycrystal_in_km/s": 2.6, "Debye_mean_of_the_sound_speeds_in_km/s": 2.89, "highest_sound_speed_in_any_direction_in_km/s": 5.18, "lowest_sound_speed_in_any_direction_in_km/s": 2.24, "acoustic_impedance_of_a_polycrystal_in_MRayl": 21.7, "Debye_temperature_from_the_elastic_constants_in_K": 348, "least_lattice_thermal_conductivity_at_300_K_by_Cahill's_model_in_W/(m_K)": 0.83, "lattice_thermal_conductivity_at_300_K_by_Slack's_formula_in_W/(m_K)": 2.9}, "notes_on_the_results": {"notes": ["Sound, from the elastic constants by the DFT code's PBE: in a polycrystal 4.80 km/s lengthwise and 2.60 in shear, from a bulk modulus of 63.1 GPa, a shear modulus of 30.6 GPa and a density of 4.52 g/cm³. Its acoustic impedance is 21.7 MRayl.", "The three waves' speeds in km/s are 4.91, 2.79 and 2.60 along a; 4.54, 2.60 and 2.60 along c. Over all directions they range from 2.24 to 5.18.", "Debye temperature: 348 K, from a mean speed of 2.89 km/s, which is over the single crystal's directions and weights the slowest waves most.", "Cahill's model gives 0.83 W/(m K) at 300 K for the conductivity that its lattice would have as a glass, which is roughly the least that it could have.", "Slack's formula gives 2.9 W/(m K) at 300 K, for 12 atoms in the primitive cell and a Grüneisen parameter of 1.72, which is only guessed from Poisson's ratio, 0.29. No scattering of phonons was calculated."]}, "run_times": {"this_calculation": ["PBE relaxation in a fixed cell for the elastic constants, 4 runs (12 atoms, 128 k-points): from 10 s to 39 s (both of those: 6 steps) on 16 vCPUs (Intel Xeon), summing to 93 s.", "PBE relaxation in a fixed cell for the elastic constants (12 atoms, 128 k-points, 1 step): 3 s on 4 vCPUs (Intel Xeon).", "Together these used 25 vCPU-minutes."]}}